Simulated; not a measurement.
{"material": "amorphous B₀.₆Hf₀.₄O₁.₇ on monolayer MoTe₂", "family": "amorphous insulators on monolayer channels", "design": {"channel": "MoTe2", "host": "B", "guest": "Hf", "share": 0.4, "nitrogen": 0}, "what": "one cell of amorphous B₀.₆Hf₀.₄O₁.₇", "formula": "Hf17B26O73", "method": "Quenched from the melt with the learned potential PET-MAD, which also gave the vibrations, and relaxed with its cell in r²SCAN (our DFT code). The gap with vibrations is from one snapshot, so its difference from the gap at rest is noisy. A gap is at Γ. It passes over one filled level for every 20 anions, and up to as many empty ones that are spread over fewer than ten atoms. The optical permittivity is from r²SCAN in VASP.", "check_against_measurements": {"summary": "This method failed its check, against 20 barriers for holes by photoemission on MoS₂ and WS₂ of one or more layers. A change of insulator was 1.31 eV off (root mean square), where 0.5 was allowed and predicting no change gives 1.28. The values were 1.0 eV off, and the worst, one each of TiO₂ and ZnO, 2.5 eV. Three changes of channel on silica were 0.95 eV off, against 0.57. Six conduction edges by internal photoemission were from 0.4 eV too low to 1.4 eV too high. These figures are from before hydrogen was tethered to the anions in the melt. The channel's gap, which the barrier for electrons subtracts, is unchecked, as are the density, the permittivity and the bonds.", "properties": {}}, "caveats": ["By our own rule, a cell is partly crystallised if its cations' strongest Bragg peak is over half a perfect crystal's. Glassy ones have 0.15 to 0.4 of it, and some lie between.", "The hybrid's gaps of these glasses can miss those of real films by about 2 eV either way. Silica's is 9.9 eV against a measured 8.9 (Afanas'ev and Stesmans, 2000)."], "quench_ps": 14.1, "partly_crystallised": false, "density_g_cm3": 4.826, "optical_permittivity_zz": 2.845, "gap_ev": {"r2scan": 5.18, "hse06": 6.364, "dielectric_dependent_pbe0": 8.173, "dielectric_dependent_pbe0_with_vibrations": 7.931}, "cations": {"B": {"anions_around": 3.038, "median_bond_angstrom": 1.372}, "Hf": {"anions_around": 6.353, "median_bond_angstrom": 2.122}}, "largest_force_left_ev_angstrom": 0.044, "structure_from_learned_potential": {"lattice_angstrom": [[11.704, 0.0, 0.0], [0.0, 11.704, 0.0], [0.0, 0.0, 11.704]], "sites_fractional": [["O", 0.4102, 0.1815, 0.256], ["O", 0.123, 0.5272, 0.4101], ["O", 0.4331, 0.0241, 0.7588], ["O", 0.9608, 0.122, 0.6659], ["B", 0.4705, 0.1802, 0.5608], ["O", 0.1292, 0.9075, 0.0042], ["O", 0.1845, 0.7517, 0.8914], ["B", 0.6156, 0.0686, 0.4436], ["Hf", 0.0912, 0.236, 0.0587], ["B", 0.3664, 0.9401, 0.7152], ["O", 0.1639, 0.3857, 0.7646], ["B", 0.2899, 0.1902, 0.2777], ["B", 0.1477, 0.6377, 0.6467], ["O", 0.9453, 0.5076, 0.0524], ["B", 0.0209, 0.7845, 0.7194], ["O", 0.8219, 0.4868, 0.2001], ["B", 0.9416, 0.4457, 0.1601], ["Hf", 0.7431, 0.6141, 0.0725], ["B", 0.1029, 0.4802, 0.515], ["B", 0.1136, 0.7885, 0.9694], ["O", 0.0747, 0.5567, 0.6012], ["O", 0.5988, 0.7108, 0.0162], ["O", 0.0165, 0.2161, 0.9078], ["O", 0.7477, 0.8694, 0.3042], ["B", 0.8716, 0.1101, 0.5879], ["Hf", 0.2581, 0.3198, 0.6279], ["O", 0.727, 0.353, 0.5389], ["O", 0.6001, 0.5189, 0.1318], ["O", 0.8721, 0.0473, 0.4919], ["O", 0.307, 0.5485, 0.935], ["O", 0.0268, 0.7347, 0.0216], ["B", 0.1144, 0.5099, 0.2956], ["O", 0.706, 0.5137, 0.3695], ["Hf", 0.6656, 0.5048, 0.5553], ["Hf", 0.286, 0.0047, 0.462], ["O", 0.9438, 0.3189, 0.1369], ["Hf", 0.328, 0.689, 0.821], ["Hf", 0.3971, 0.2294, 0.0848], ["O", 0.1564, 0.1884, 0.6848], ["O", 0.6179, 0.9611, 0.4861], ["O", 0.3807, 0.8302, 0.7471], ["O", 0.4118, 0.384, 0.0288], ["O", 0.9732, 0.4512, 0.8569], ["O", 0.998, 0.9407, 0.3355], ["O", 0.9544, 0.9069, 0.1045], ["B", 0.0934, 0.9414, 0.3977], ["Hf", 0.477, 0.1825, 0.7988], ["O", 0.2071, 0.5403, 0.2273], ["O", 0.5097, 0.4005, 0.3181], ["O", 0.0033, 0.8968, 0.7341], ["O", 0.1929, 0.0097, 0.8388], ["O", 0.2432, 0.1413, 0.3669], ["Hf", 0.2643, 0.3897, 0.9037], ["B", 0.4352, 0.9856, 0.9808], ["O", 0.4577, 0.1028, 0.9765], ["O", 0.1117, 0.7499, 0.6512], ["Hf", 0.7756, 0.2526, 0.1341], ["O", 0.6849, 0.1096, 0.3625], ["O", 0.541, 0.2072, 0.6452], ["O", 0.5909, 0.4511, 0.9054], ["O", 0.7807, 0.5927, 0.6313], ["B", 0.556, 0.504, 0.8017], ["B", 0.0098, 0.4601, 0.9673], ["O", 0.3519, 0.4357, 0.5327], ["B", 0.7908, 0.2937, 0.6156], ["O", 0.576, 0.788, 0.3857], ["O", 0.7776, 0.1777, 0.6098], ["O", 0.3989, 0.5925, 0.1804], ["O", 0.2392, 0.2446, 0.1871], ["O", 0.7731, 0.5965, 0.9073], ["O", 0.7442, 0.3432, 0.9906], ["O", 0.7383, 0.3286, 0.2889], ["O", 0.5888, 0.4654, 0.7011], ["O", 0.5938, 0.2281, 0.1436], ["B", 0.7583, 0.4454, 0.2918], ["B", 0.3143, 0.5658, 0.2584], ["B", 0.6518, 0.3452, 0.9229], ["Hf", 0.8419, 0.0059, 0.3273], ["O", 0.868, 0.3475, 0.688], ["O", 0.8468, 0.7386, 0.1116], ["B", 0.0481, 0.9674, 0.0765], ["Hf", 0.5429, 0.5687, 0.2931], ["O", 0.4871, 0.5947, 0.8253], ["B", 0.4034, 0.5142, 0.4701], ["O", 0.1124, 0.4082, 0.999], ["B", 0.222, 0.9653, 0.9358], ["O", 0.355, 0.1831, 0.5622], ["O", 0.4271, 0.9143, 0.4405], ["O", 0.3602, 0.5689, 0.3685], ["B", 0.512, 0.7876, 0.9964], ["Hf", 0.8667, 0.5672, 0.7749], ["O", 0.5207, 0.1433, 0.457], ["B", 0.669, 0.7867, 0.3075], ["O", 0.5209, 0.9063, 0.9929], ["O", 0.1066, 0.9953, 0.5066], ["O", 0.4097, 0.7331, 0.9823], ["O", 0.253, 0.2308, 0.9797], ["O", 0.073, 0.0738, 0.1029], ["O", 0.0185, 0.47, 0.2491], ["O", 0.513, 0.5593, 0.4834], ["Hf", 0.1096, 0.0185, 0.6812], ["O", 0.9567, 0.7034, 0.7729], ["O", 0.2509, 0.6094, 0.6905], ["O", 0.83, 0.1062, 0.1872], ["B", 0.9409, 0.7916, 0.0802], ["Hf", 0.5699, 0.2491, 0.3085], ["B", 0.5372, 0.8856, 0.4402], ["O", 0.1165, 0.3677, 0.5382], ["O", 0.1972, 0.9025, 0.3601], ["O", 0.2809, 0.9668, 0.6344], ["Hf", 0.4705, 0.5602, 0.0136], ["O", 0.3682, 0.3115, 0.7793], ["O", 0.61, 0.2509, 0.8732], ["O", 0.662, 0.6934, 0.2386], ["O", 0.3226, 0.9537, 0.9913], ["Hf", 0.0185, 0.2816, 0.7549]]}, "structure_after_r2scan": {"lattice_angstrom": [[11.223, 0.283, -0.569], [0.283, 12.092, 0.127], [-0.569, 0.127, 11.405]], "sites_fractional": [["O", 0.4168, 0.2071, 0.2743], ["O", 0.1241, 0.5444, 0.3915], ["O", 0.4327, 0.9972, 0.8128], ["O", 0.9759, 0.1387, 0.6302], ["B", 0.46, 0.1781, 0.5756], ["O", 0.1052, 0.9232, 0.9613], ["O", 0.184, 0.7677, 0.8732], ["B", 0.6115, 0.0484, 0.4563], ["Hf", 0.0909, 0.239, 0.0285], ["B", 0.3873, 0.9351, 0.7252], ["O", 0.1445, 0.4105, 0.7422], ["B", 0.3039, 0.1637, 0.2617], ["B", 0.0909, 0.6484, 0.6359], ["O", 0.9386, 0.5004, 0.0643], ["B", 0.9876, 0.8221, 0.7309], ["O", 0.8528, 0.462, 0.2299], ["B", 0.9586, 0.4202, 0.1662], ["Hf", 0.7674, 0.6116, 0.0962], ["B", 0.0875, 0.4973, 0.4909], ["B", 0.1164, 0.8016, 0.9532], ["O", 0.0403, 0.5689, 0.5669], ["O", 0.6025, 0.7054, 0.048], ["O", 0.0181, 0.2497, 0.8607], ["O", 0.731, 0.8651, 0.2789], ["B", 0.8717, 0.0993, 0.5738], ["Hf", 0.2732, 0.354, 0.6117], ["O", 0.6526, 0.3107, 0.5244], ["O", 0.6228, 0.5125, 0.1413], ["O", 0.8729, 0.0219, 0.4942], ["O", 0.3058, 0.5601, 0.9125], ["O", 0.053, 0.7458, 0.0271], ["B", 0.1372, 0.5049, 0.2831], ["O", 0.7433, 0.4878, 0.3989], ["Hf", 0.7, 0.479, 0.5816], ["Hf", 0.2983, 0.9588, 0.4475], ["O", 0.949, 0.3055, 0.1244], ["Hf", 0.3264, 0.6955, 0.8013], ["Hf", 0.4203, 0.2445, 0.0925], ["O", 0.1844, 0.206, 0.6686], ["O", 0.6324, 0.9378, 0.485], ["O", 0.3938, 0.824, 0.7244], ["O", 0.3945, 0.4041, 0.0502], ["O", 0.9959, 0.549, 0.8738], ["O", 0.9829, 0.9133, 0.3325], ["O", 0.9471, 0.9111, 0.0808], ["B", 0.0874, 0.9159, 0.3961], ["Hf", 0.3933, 0.1632, 0.8326], ["O", 0.2258, 0.5457, 0.2205], ["O", 0.5208, 0.4116, 0.3225], ["O", 0.046, 0.9116, 0.7025], ["O", 0.2081, 0.0449, 0.8371], ["O", 0.2779, 0.0787, 0.3292], ["Hf", 0.2568, 0.4089, 0.893], ["B", 0.4251, 0.9736, 0.0128], ["O", 0.4382, 0.0854, 0.0187], ["O", 0.0043, 0.7189, 0.6783], ["Hf", 0.7759, 0.247, 0.1457], ["O", 0.6693, 0.0943, 0.3695], ["O", 0.4867, 0.1638, 0.6908], ["O", 0.5707, 0.4374, 0.9142], ["O", 0.7896, 0.593, 0.6581], ["B", 0.5572, 0.4969, 0.8044], ["B", 0.0141, 0.4907, 0.9758], ["O", 0.3545, 0.4832, 0.5449], ["B", 0.7533, 0.264, 0.5871], ["O", 0.6093, 0.7603, 0.3956], ["O", 0.7656, 0.152, 0.5993], ["O", 0.4162, 0.6083, 0.1805], ["O", 0.2391, 0.2084, 0.162], ["O", 0.7632, 0.6197, 0.9227], ["O", 0.7209, 0.297, 0.9791], ["O", 0.7668, 0.3095, 0.3162], ["O", 0.6082, 0.4513, 0.7157], ["O", 0.5966, 0.2444, 0.1718], ["B", 0.7911, 0.4201, 0.3196], ["B", 0.3329, 0.5836, 0.2563], ["B", 0.6077, 0.3242, 0.9383], ["Hf", 0.8237, 0.9918, 0.3234], ["O", 0.8384, 0.3382, 0.6288], ["O", 0.8788, 0.733, 0.1237], ["B", 0.0233, 0.9784, 0.0348], ["Hf", 0.5713, 0.5642, 0.3051], ["O", 0.493, 0.5938, 0.8128], ["B", 0.4234, 0.5394, 0.4801], ["O", 0.1094, 0.4123, 0.9949], ["B", 0.2141, 0.9753, 0.9294], ["O", 0.3725, 0.2493, 0.5234], ["O", 0.4427, 0.8641, 0.4475], ["O", 0.3843, 0.596, 0.3714], ["B", 0.5125, 0.7827, 0.0163], ["Hf", 0.8656, 0.6528, 0.8026], ["O", 0.5209, 0.1185, 0.4906], ["B", 0.6916, 0.7682, 0.3105], ["O", 0.5165, 0.8946, 0.0368], ["O", 0.1168, 0.9954, 0.485], ["O", 0.4121, 0.7334, 0.9689], ["O", 0.2678, 0.242, 0.9495], ["O", 0.0379, 0.0854, 0.0476], ["O", 0.0687, 0.4266, 0.2347], ["O", 0.5457, 0.5534, 0.499], ["Hf", 0.132, 0.0403, 0.6579], ["O", 0.9037, 0.8161, 0.8088], ["O", 0.2085, 0.6544, 0.6675], ["O", 0.8245, 0.099, 0.1917], ["B", 0.9573, 0.7957, 0.0797], ["Hf", 0.5785, 0.2599, 0.3519], ["B", 0.5608, 0.8539, 0.445], ["O", 0.1025, 0.3862, 0.5183], ["O", 0.188, 0.8526, 0.3766], ["O", 0.3129, 0.9898, 0.6277], ["Hf", 0.4747, 0.561, 0.0167], ["O", 0.3618, 0.3381, 0.7724], ["O", 0.5207, 0.2478, 0.9328], ["O", 0.7118, 0.6685, 0.2632], ["O", 0.3071, 0.9406, 0.0054], ["Hf", 0.0252, 0.2967, 0.7]]}, "run_times": ["r²SCAN and HSE06 on the channel in our DFT code, 2 runs (3 to 12 atoms): 17 to 235 s each on 16 vCPUs (AMD EPYC, Intel Xeon).", "melt, quench and vibrations of the glass with PET-MAD, 6 runs (116 atoms): 936 to 1,379 s each on 4 vCPUs (Intel Xeon).", "r²SCAN relaxation of the glass in our DFT code, 6 runs (116 atoms): 225 to 926 s each on 16 vCPUs (AMD EPYC).", "levels of the glass in our DFT code, once with HSE06 and twice with dielectric-dependent PBE0, 6 runs (116 atoms): 407 to 708 s each on 16 vCPUs (AMD EPYC, Intel Xeon).", "melt and quench of the film with PET-MAD, 16 runs (174 atoms): 967 to 1,529 s each on 4 vCPUs (Intel Xeon).", "relaxation of the sheet on the film with PET-MAD and D3, 16 runs (210 atoms): 500 to 803 s each on 4 vCPUs (AMD EPYC).", "r²SCAN+rVV10 relaxation of the stack in our DFT code, 16 runs (210 atoms): 131 to 244 s each on 16 vCPUs (AMD EPYC)."]}